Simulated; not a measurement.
{"formula": "La2RuAgN", "space_group": "P4/mmm", "property": "optical response and colour of a metal", "method": {"name": "r²SCAN", "program": "dft", "known_error": "In our tests on 21 metals, its reflectance near 633 nm missed the measured one by 4 percentage points in the median, but by 19 to 28 in copper, TiN and AuAl₂, and in an earlier test by 38 in VN."}, "notes": ["The spectrum is that of independent particles, without local fields or spin–orbit coupling. The free electrons' damping isn't calculated, but taken as 0.1 eV. The transitions between bands are smeared by 0.1 eV, and their lifetimes, which would smooth peaks and dips, are left out.", "A reflectance is a flat surface's at normal incidence, and the colour is that of its mirror reflection in daylight. They and ε are means over polarisations. The film is free-standing and has that mean ε, and the sunlight is AM1.5G. The sphere is far smaller than the wavelength, and a value for a range is a mean over photon energy.", "r²SCAN puts the filled d bands of Ag too high, so any transitions from them begin too low, in a true metal by some tenths of an eV. r²SCAN misplaces the f levels of La, so the transitions from or to them are unreliable.", "The lowest plasmon is taken as the first energy at which ε₁ rises through zero with an ε₂ under 2, or under 5 if that zero is sharp. The strongest peak of energy loss can lie far higher. Over 8 eV ε₁ often grazes zero, so the plasmon can be many eV wide, and another zero could have counted. Its energy hasn't been tested against measurement."], "values": {"unscreened_plasma_energy_of_free_electrons_eV": 4.06, "least_unscreened_plasma_energy_over_polarisations_eV": 3.94, "polarisation_of_plasmon_and_onset": "none, as they are those of the mean ε", "lowest_plasmon_eV": 11.64, "interband_onset_eV": null, "reflectance_percent": {"450 nm": 46, "550 nm": 57, "633 nm": 60, "650 nm": 59}, "permittivity_at_633_nm": {"ε1": -3.9, "ε2": 20}, "interband_ε2": {"0.5 eV": 48, "0.75 eV": 26, "1 eV": 24, "1.25 eV": 24, "1.5 eV": 20, "2 eV": 19, "3 eV": 7.6, "5 eV": 7.0}, "plasmonic_quality_−ε1/ε2_at_633_nm": 0.19, "colour_CIELAB": {"L*": 80, "a*": -1, "b*": 10, "C*": 10}, "sunlight_absorbed_by_an_opaque_piece_percent": 44, "daylight_through_a_10_nm_film_percent": 29, "width_of_hyperbolic_range_eV": 0.0, "absorption_of_a_small_sphere_in_water_um2_per_um3": {"400 to 700 nm": 24, "700 to 1350 nm": 5.7}, "mean_interband_ε2_from_800_to_2500_nm": 27}, "structure": {"cell": {"a": 5.293, "c": 3.844}, "sites": [["La", "2e", 0, 0.5, 0.5], ["Ru", "1a", 0, 0, 0], ["Ag", "1c", 0.5, 0.5, 0], ["N", "1b", 0, 0, 0.5]], "relaxed_in": "r²SCAN", "starting_structure": "a calculated one from the Alexandria database"}, "ground_state": {"method": "r²SCAN", "program": "dft", "energy_above_hull_meV_per_atom": 60, "magnetic_order": "none"}, "notes_on_the_results": {"notes": ["The free electrons' plasma energy is 4.06 eV (3.9 across c and 4.3 along c). The mean ε₁ first rises through zero at 1.49 eV, but with an ε₂ of 20 that is too damped to count as a plasmon. The lowest zero that is sharp, or has little loss, is the plasmon at 11.64 eV.", "Up to 8 eV, the mean ε₂ of the transitions between bands has local peaks of 49 at 0.5 eV and 7.4 at 5.5 eV. It is already over 1 at 0.3 eV, the lowest energy that is looked at, so no onset is given. A clear window, in which it stays under 1 just above the plasmon, is looked for only where the plasmon lies under 5 eV.", "At 633 nm, depending on the polarisation, it reflects 57% across c and 66% along c, a contrast of 9 points.", "The absorption of a small sphere of it in water has no strong, clear peak between 0.5 and 5 eV, but rises to 55 μm² per μm³ by 5 eV. The sphere's plasmon needs ε₁ near −3.5 and a small ε₂.", "From 0.84 eV to 1.94 eV, ε₁ is negative for one polarisation and positive for another, and that is the widest of several such stretches. But to count as hyperbolic it has to be larger in size than ε₂ in both, and no such range is 0.05 eV wide. Within that stretch it comes nearest at 1.60 eV, where ε is 6.8 + 18i across c and −12 + 26i along c."]}, "run_times": {"this_property": ["r²SCAN single point with independent-particle optics (5 atoms, 512 k-points, 94 bands, k·p interpolation between the k-points): 53 s on 4 vCPUs (AMD EPYC)."]}}